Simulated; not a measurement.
{"formula": "K2AgP", "space_group": "Cmcm", "property": "Seebeck coefficient against doping and temperature", "of": {"carriers": "electrons"}, "method": {"name": "Boltzmann equation at a constant relaxation time, on r²SCAN's bands with spin–orbit coupling and without rVV10", "program": "The DFT code and BoltzTraP2 26.3.1", "known_error": "In our only tests with gaps over 1 eV in r²SCAN, on three oxides and TiCoSb, whose gaps reach 2.2 eV, it fell short of all 14 measured coefficients, typically by a third."}, "notes": ["BoltzTraP2 interpolated the bands from 254 k-points that symmetry leaves distinct, and misses further points near the edges by about 1 meV.", "Each mass is that of one parabolic band with as many electrons and the same conductivity or Seebeck coefficient.", "The values without an axis are for grains of all orientations side by side.", "While one sign of carrier conducts, the coefficient depends on how the relaxation time changes with energy, and not on its length. The second set of values has scattering in proportion to the density of states, which in doped crystals missed measurements by more, nearly always falling short, and sometimes had the wrong sign.", "Doping only moves the Fermi level in the static crystal's bands, which is crude at 10²¹ per cm³. Phonon drag and polarons are left out, and whether the crystal can be so doped or so heated isn't calculated.", "The remaining notes are on the crystal's structure and ground state.", "The gap in r²SCAN+rVV10 is typically 20 to 30% too narrow, by our tests."], "caution": "Some of these results are doubtful; see the notes after them.", "structure": {"cell": {"a": 9.729, "b": 7.679, "c": 5.873}, "sites": [["K", "8g", 0.1704, 0.3605, 0.25], ["Ag", "4a", 0, 0, 0], ["P", "4c", 0, 0.7458, 0.25]], "relaxed_in": "r²SCAN+rVV10", "starting_structure": "a measured one from the Crystallography Open Database"}, "values": {"net_doping_per_cm3": [1e+18, 1e+19, 1e+20, 1e+21], "seebeck_coefficient_microvolt_per_K": {"300 K": [-404, -214, -71, -31], "600 K": [-498, -303, -132, -58], "900 K": [-561, -365, -185, -86]}, "seebeck_coefficient_with_scattering_by_density_of_states_microvolt_per_K": {"300 K": [-352, -167, -39, 21], "600 K": [-441, -247, -79, 24], "900 K": [-492, -296, -114, 14]}, "seebeck_coefficient_by_axis_microvolt_per_K": {"a": {"300 K": [-401, -211, -67, -3], "600 K": [-491, -295, -121, -40], "900 K": [-546, -350, -167, -87]}, "b": {"300 K": [-405, -214, -68, -2], "600 K": [-494, -298, -122, -29], "900 K": [-546, -350, -165, -80]}, "c": {"300 K": [-405, -214, -72, -37], "600 K": [-501, -306, -136, -63], "900 K": [-567, -371, -192, -87]}}, "conductivity_over_relaxation_time_1e18_per_ohm_m_s": {"300 K": [0.07, 0.7, 6.4, 41], "600 K": [0.066, 0.65, 6.1, 39], "900 K": [0.06, 0.6, 5.6, 37]}, "conductivity_over_relaxation_time_by_axis_1e18_per_ohm_m_s": {"a": {"300 K": [0.038, 0.38, 3.3, 12], "600 K": [0.035, 0.34, 3.0, 12], "900 K": [0.03, 0.3, 2.7, 13]}, "b": {"300 K": [0.029, 0.29, 2.6, 9.0], "600 K": [0.027, 0.27, 2.4, 9.2], "900 K": [0.024, 0.23, 2.1, 9.5]}, "c": {"300 K": [0.14, 1.4, 13, 100], "600 K": [0.14, 1.3, 13, 97], "900 K": [0.13, 1.3, 12, 89]}}, "undoped_seebeck_coefficient_microvolt_per_K": {"900 K": -707}, "undoped_seebeck_coefficient_with_scattering_by_density_of_states_microvolt_per_K": {"900 K": -811}, "undoped_seebeck_coefficient_by_axis_microvolt_per_K": {"a": {"900 K": -770}, "b": {"900 K": -473}, "c": {"900 K": -743}}, "undoped_conductivity_over_relaxation_time_1e18_per_ohm_m_s": {"900 K": 0.0015}, "undoped_conductivity_over_relaxation_time_by_axis_1e18_per_ohm_m_s": {"a": {"900 K": 0.00071}, "b": {"900 K": 0.00066}, "c": {"900 K": 0.0031}}, "undoped_carriers_of_each_sign_per_cm3": {"900 K": 2.2e+16}, "fermi_level_above_the_conduction_band_bottom_eV": {"300 K": [-0.06, 0.01, 0.14, 0.48], "600 K": [-0.17, -0.05, 0.12, 0.46], "900 K": [-0.31, -0.13, 0.09, 0.43]}, "conductivity_mass_in_electron_masses": {"300 K": [0.4, 0.41, 0.44, 0.69], "600 K": [0.43, 0.43, 0.46, 0.71], "900 K": [0.47, 0.47, 0.5, 0.76]}, "seebeck_mass_in_electron_masses": {"300 K": [0.5, 0.5, 0.52, 1.0], "600 K": [0.52, 0.52, 0.55, 0.99], "900 K": [0.56, 0.57, 0.6, 1.0]}, "highest_power_factor_over_relaxation_time_1e10_W_per_m_K2_s": {"300 K": 4.0, "600 K": 13, "900 K": 28}, "doping_at_that_power_factor_per_cm3": {"300 K": 1e+21, "600 K": 1e+21, "900 K": 1e+21}, "seebeck_coefficient_at_that_power_factor_microvolt_per_K": {"300 K": -31, "600 K": -58, "900 K": -86}, "with_a_coefficient_of_at_least_100_microvolt_per_K": {"highest_power_factor_over_relaxation_time_1e10_W_per_m_K2_s": {"300 K": 3.7, "600 K": 11, "900 K": 25}, "doping_at_that_power_factor_per_cm3": {"300 K": 3e+19, "600 K": 1e+20, "900 K": 6e+20}, "seebeck_coefficient_at_that_power_factor_microvolt_per_K": {"300 K": -134, "600 K": -123, "900 K": -100}}, "gap_of_these_bands_eV": 1.46}, "ground_state": {"method": "r²SCAN+rVV10", "program": "dft", "energy_above_hull_meV_per_atom": 0, "magnetic_order": "none"}, "notes_on_the_results": {"notes": ["The bands have a gap of 1.46 eV, against a gap of 1.46 eV without spin–orbit coupling.", "Within 0.3 eV of their bottom, the conduction bands have minima at Γ (one valley).", "The undoped values hang on the gap, and the coefficient above all on the assumption that electrons and holes have the same relaxation time. At 900 K they hold only for a perfect crystal, since a real one's defects can outnumber so few carriers. At 900 K the coefficient can be tens of μV/K off, since the sums count no state over 18 kT from the Fermi level. At 300 and 600 K the gap is too wide for the sums to give them.", "The highest power factor is sought among the dopings of 10¹⁷ to 10²¹ per cm³ that give the coefficient the carriers' own sign, and leave the Fermi level within 0.5 eV of the gap. At 300, 600 and 900 K it is still rising at one of those limits. At 300, 600 and 900 K its coefficient is under 100 μV/K in size, so the carriers' own conduction of heat would leave a poor thermoelectric."]}, "run_times": {"this_property": ["r²SCAN single point, 2 runs (8 atoms): 6 s (48 k-points) and 10 s (180 k-points) on 4 vCPUs (AMD EPYC).", "r²SCAN single point with band energies, 2 runs (8 atoms, 48 k-points): 6 s (bands at 8 k-points) and 13 s (bands at 70 k-points) on 4 vCPUs.", "r²SCAN+SOC single point with band energies, 4 runs (8 atoms, 48 k-points): from 5 s (bands at 14 k-points) to 30 s (bands at 164 k-points) on 16 vCPUs (AMD EPYC), summing to 59 s.", "BoltzTraP2, band interpolation and Boltzmann transport (8 atoms, 8 bands, 254 irreducible k-points): 18 s on 4 vCPUs (AMD EPYC).", "BoltzTraP2, band interpolation and search for valleys (8 atoms, 8 bands, 254 irreducible k-points): 12 s on 4 vCPUs (AMD EPYC).", "Together these used 20 vCPU-minutes."]}}